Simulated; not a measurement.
{"formula": "Sc4SnSe3", "space_group": "I4/mmm", "property": "electric field gradients and quadrupole couplings", "method": {"name": "r²SCAN", "program": "dft", "known_error": "In our tests on 74 crystals, 83 quadrupole couplings of various elements lay typically 10% from the measured ones, and within 25% four times in five, though small ones can be far off."}, "notes": ["The gradients are for atoms at rest. Vzz is the tensor's principal value of largest size. A coupling is the size of eQVzz/h, for the isotope's tabulated quadrupole moment Q (Stone, IAEA, INDC(NDS)-0833, 2021). A site's number counts its element's sites in the structure's order.", "Spin–orbit coupling is left out, which can move the gradients at and beside Sn. In our tests it moved some heavy elements' by next to nothing, and Bi's in Bi₂Se₃ by over half."], "caution": "Some of these results are doubtful; see the notes after them.", "values": {"sites": {"Sc1": {"Vzz_1e21_V_per_m2": -3.89, "asymmetry": 0.01, "Vzz_axis": "at right angles to c (towards a neighbouring Sn)", "isotope": "45Sc", "quadrupole_coupling_size_MHz": 20.7, "highest_NQR_line_MHz": 4.43}, "Sc2": {"Vzz_1e21_V_per_m2": -2.13, "asymmetry": 0.0, "Vzz_axis": "along c (along its bonds to Se and Sn)", "isotope": "45Sc", "quadrupole_coupling_size_MHz": 11.3, "highest_NQR_line_MHz": 2.43}, "Sn": {"Vzz_1e21_V_per_m2": -0.91, "asymmetry": 0.0}, "Se1": {"Vzz_1e21_V_per_m2": 0.62, "asymmetry": 0.0}, "Se2": {"Vzz_1e21_V_per_m2": -0.99, "asymmetry": 0.0}}}, "structure": {"cell": {"a": 5.584, "c": 11.158}, "sites": [["Sc", "4c", 0, 0.5, 0], ["Sc", "4e", 0, 0, 0.2528], ["Sn", "2a", 0, 0, 0], ["Se", "2b", 0, 0, 0.5], ["Se", "4d", 0, 0.5, 0.25]], "relaxed_in": "r²SCAN", "starting_structure": "a calculated one from the Alexandria database"}, "ground_state": {"method": "r²SCAN", "program": "dft", "energy_above_hull_meV_per_atom": 50, "magnetic_order": "none"}, "notes_on_the_results": {"notes": ["At Sn, Se1 and Se2, a coarser mesh of k-points may change the gradient by up to a quarter, or by 0.04 × 10²¹ V/m² where it is small."]}, "run_times": {"this_property": ["r²SCAN single point with electric field gradients (8 atoms, 2,304 k-points): 12 s on 16 vCPUs (AMD EPYC).", "r²SCAN single point with electric field gradients (8 atoms, 1,024 k-points): 27 s on 4 vCPUs (Intel Xeon).", "Together these used 5.0 vCPU-minutes."]}}